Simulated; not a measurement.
{"title": "HF splitting its H–F bond over AlF and N, with H₂O as the proton's relay, on AlN(0001), with three F for every four top Al atoms, at site 2", "sort": "a cation's further halogenation", "process": "chemical etching, by neutral molecules or atoms in a vacuum, with no ions, light or solvent", "equation": "*AlF + *N + HF(g) + H₂O(g) → *AlF–F + *N–H + H₂O(g)", "notation": "A star marks an atom that is bound to the rest of the solid, a dot a dangling bond, and (g) one molecule or atom in the gas. A cation is written with every halogen that touches it, shared ones included, and without its other anions, so that isn't its valence.", "surface": "AlN(0001), with three F for every four top Al atoms.", "molecules": ["HF, hydrogen fluoride", "H₂O, water"], "series": [{"series": "A molecule parts over two of the surface's atoms (the etchant: HF; the surface: AlN(0001), with three F for every four top Al atoms; the site: 2; the cation's halogens: F; the atoms to which its halves are drawn: Al and N)", "what_changes": "the proton's relay", "here": "H₂O"}, {"series": "A molecule parts over two of the surface's atoms (the etchant: HF; the proton's relay: H₂O; the cation's halogens: F; the atoms to which its halves are drawn: a cation and N)", "what_changes": "the surface and its site", "here": "AlN(0001), with three F for every four top Al atoms; site 2, Al and N"}], "method": {"slab": "The slab was cut from the bulk crystal, with 4 bilayers, and H on three in four of the back's N atoms, which fills its bands. The lowest 2 bilayers and those H are held. The top's arrangement is the lowest in DFT of several that annealing with the learned potential PET-MAD-S proposed. For this record DFT relaxed all but the 57 held atoms of the slab's 114 (Al₄₈N₄₈H₉F₉), in a periodic cell of 10.75 by 10.75 Å at 120° (1.00 nm²) that is 25 Å high. The cell's sides and the held atoms' places were set beforehand, with our DFT code, another plane-wave PAW code.", "dft": "Plane-wave PAW DFT in VASP 6.6.1, with a cutoff of 500 eV, the Γ point alone, Gaussian smearing of 0.01 eV and a dipole correction. Each gas is one molecule in a box, at the same cutoff. The PAW datasets are VASP's Al, F_GW_new, H_GW, N_GW_new and O_GW_new, whose projectors are applied in real space on slabs. Structures were converged on r²SCAN+rVV10's own forces, to 0.03 eV/Å unless a doubt says otherwise, by our optimiser, in which a learned potential only chooses the next point. Each energy is then a single point from a fresh start, with its total moment held at a whole number. Where a closed shell on a slab had orbitals that polarise easily, or a narrow gap, a start with opposed moments was tried too, and a triplet if that won, if the gap was narrow or, in r²SCAN+rVV10, if one atom had filled and empty levels close together. A molecule with a small gap was tried at other total moments. Other methods began from r²SCAN+rVV10's moments, and on a slab kept an open shell's total. The lowest state is given, and that search can miss a lower one. The values in HSE06-D3(BJ), rev-vdW-DF2 and RPBE are such single points on r²SCAN+rVV10's structures, and not those methods' own minima or saddles. RPBE has no dispersion term, so can put a state that dispersion binds, as it does a large adsorbed molecule, far too high. Short launches in RPBE start each run, seed its spins, and print the charges of r²SCAN+rVV10's orbitals, which they then hold still. Their energies and forces, of which VASP can warn, aren't used. HSE06's exact exchange is on VASP's coarser grid (PRECFOCK = Fast), which by an estimate puts about 1% of such cases off by 0.02 to 0.05 eV, or over 10% of a small value.", "search": "Paths were searched with the potential PET-MAD (PET-MAD-S 1.6, learned from r²SCAN without spin), with D3(BJ) added. From 3 choices of reacting atoms it relaxed 179 poses with the bonds half made, tried to climb from 28 of them to saddles, and drove the bonds from 16 other starts, and found 7 paths, repeats included. 2 of the lowest paths were then tried in DFT. The record gives one that runs downhill from the gas if there is one, and otherwise the lowest, preferring those without side reactions. Each saddle has a negative curvature in DFT, and was followed down on both sides. A lower path, or another reaction altogether, may exist. Any barrier between the gas and the path's start wasn't searched for in DFT. Beside those counts, a second search from 40 new starts, with another learned potential, offered DFT no further path. The lowest product was also sought by a second search, from new starts.", "zero_point_terms": "They are harmonic, from the vibrations of 13 atoms at and around the reacting bonds, with all the others held. DFT's are from central differences of 0.03 Å, which soften the turning of an X–H, so that a free H₂'s or HF's reads up to about 200i cm⁻¹. "}, "known_errors": ["This sort of step hasn't been checked against measurements. Where 17 saddles from the same search were set against experiments, mostly for small molecules on silicon and metals, r²SCAN+rVV10's energy from the gas was off by 0.38 eV on average (70% of their mean size), and too low in 16. These checks, and any counts of repeated searches, are from calculations in our DFT code, another code. The quickest 26 of 28 steps that were searched afresh in both codes had the same sort of outcome, though in one a search found only a part of the path. Their r²SCAN+rVV10 barriers and other energies differed by a mean 0.018 eV (under 2%), and by at most 0.05 eV but for two reaction energies (0.13 and 0.28 eV), whose searches probably found different products. The other 2 weren't compared.", "In a random 44 steps with a whole barrier, a harder search from another seed moved that by a mean 0.04 eV (3%), and lowered no highest saddle by over 0.05 eV, but in two it found only a barrier 0.3 or 0.5 eV (5 or 48%) higher. Of eight with a partial or stray path, it lowered one by 1.05 eV (75% of those barriers' mean). Of 11 with no barrier, it gave a saddle in one. ", "Energies are electronic ones, extrapolated to no smearing, with no zero-point, thermal or entropy terms and no spin–orbit coupling. They hold for this slab and coverage, and the slab's size wasn't varied for this case."], "doubts": ["Some of these results are doubtful; see the notes after them."], "reacting_bonds": {"mechanism_searched": "The molecule's F goes to Al. Its H goes to N. The proton goes by way of H₂O, which takes it and gives up one of its own.", "site_and_mechanism": "over two bonded atoms", "bonds_to_form": ["Al92–F115", "O117–H116", "N83–H118"], "bonds_to_break": ["F115–H116", "O117–H118"], "bonds_free_to_break_or_stay": ["Al92–N83"]}, "outcome": "One saddle was found on the path. The step's largest rise is from the adsorbed complex to the products apart. The reacting atom loses a halogen on the way, so the path doesn't end in the named product.", "values": [{"quantity": "barrier, for a later part of the step, on a path to another product", "definition": "The energy of the saddle less that of the adsorbed complex. The path itself starts 1.04 eV above the latter, and no barrier between those two was calculated.", "eV": {"r²SCAN+rVV10": 2.65, "HSE06-D3(BJ)": 2.69, "rev-vdW-DF2": 2.49, "RPBE": 2.58}, "agreement": "The slab's 3 methods with dispersion span 0.20 eV, or 8% of r²SCAN+rVV10's value.", "zero_point_term_to_add_eV": {"r²SCAN+rVV10": -0.07}}, {"quantity": "saddle's energy from the gas, for a later part of the step, on a path to another product", "definition": "The energy of the saddle less that of the reactants apart. It's negative where the saddle lies below the gas's level.", "eV": {"r²SCAN+rVV10": -1.34, "HSE06-D3(BJ)": -1.07, "rev-vdW-DF2": -0.89, "RPBE": 0.09}, "agreement": "The slab's 3 methods with dispersion agree on the sign, and span 0.45 eV, or 34% of r²SCAN+rVV10's value. RPBE, without dispersion, has the opposite sign to r²SCAN+rVV10.", "zero_point_term_to_add_eV": {"r²SCAN+rVV10": 0.14}}, {"quantity": "reverse barrier, for a part of the step, with further reactions", "definition": "The energy of the saddle less that of the path's end. It isn't that of the equation as written, since other bonds have changed too (in the path's end, Al92–F110 parted).", "eV": {"r²SCAN+rVV10": 1.84, "HSE06-D3(BJ)": 1.8, "rev-vdW-DF2": 1.66, "RPBE": 1.69}, "agreement": "The slab's 3 methods with dispersion span 0.18 eV, or 10% of r²SCAN+rVV10's value.", "zero_point_term_to_add_eV": {"r²SCAN+rVV10": -0.12}}, {"quantity": "largest rise, with further reactions", "definition": "Each method's own largest rise from one state to a later one, between the reactants and the products, among the states that it calculated. In r²SCAN+rVV10 it's from the adsorbed complex to the products apart. In r²SCAN+rVV10 its surface after the step lies 0.98 eV above the lowest product found, so a better way to the gas may need up to that much less. It isn't that of the equation as written, since other bonds have changed too (in the surface after the step, Al92–F110 parted).", "eV": {"r²SCAN+rVV10": 3.41, "HSE06-D3(BJ)": 3.41, "rev-vdW-DF2": 3.29, "RPBE": 2.84}, "agreement": "The slab's 3 methods with dispersion span 0.12 eV, or 4% of r²SCAN+rVV10's value.", "zero_point_term_to_add_eV": {"r²SCAN+rVV10": -0.08}}, {"quantity": "adsorption energy", "definition": "The energy of the adsorbed complex less that of the reactants apart. It's negative where the gas binds, before it reacts. Only places near the reacting sites were searched.", "eV": {"r²SCAN+rVV10": -3.99, "HSE06-D3(BJ)": -3.76, "rev-vdW-DF2": -3.39, "RPBE": -2.49}, "agreement": "The slab's 3 methods with dispersion agree on the sign, and span 0.60 eV, or 15% of r²SCAN+rVV10's value. RPBE, without dispersion, has the same sign as r²SCAN+rVV10.", "zero_point_term_to_add_eV": {"r²SCAN+rVV10": 0.22}}, {"quantity": "reaction energy, with further reactions", "definition": "The energy of the products apart less that of the reactants apart. It's negative where the step releases energy. The surface after was relaxed from this path's end, and may not be in its lowest form. It isn't that of the equation as written, since other bonds have changed too (in the surface after the step, Al92–F110 parted).", "eV": {"r²SCAN+rVV10": -0.58, "HSE06-D3(BJ)": -0.35, "rev-vdW-DF2": -0.09, "RPBE": 0.35}, "agreement": "The slab's 3 methods with dispersion agree on the sign, and span 0.49 eV, or 84% of r²SCAN+rVV10's value. RPBE, without dispersion, has the opposite sign to r²SCAN+rVV10.", "zero_point_term_to_add_eV": {"r²SCAN+rVV10": 0.14}}, {"quantity": "reaction energy to the lowest product found", "definition": "The same equation's energy, to the lowest product found, which another step's search on this surface had reached, and DFT relaxed again here. No path to that product was calculated. This case's series take this value. Its route or site: over two bonded atoms. In it N79 is bonded to H118, Al91, Al89 and Al67; Al92 is bonded to F110, F115, N83 and N80; F115 is bonded to Al92 and Al87; H118 is bonded to N79. The lowest product also has Al85–F114 formed, which its energy includes.", "eV": {"r²SCAN+rVV10": -1.56, "HSE06-D3(BJ)": -1.32, "rev-vdW-DF2": -1.22, "RPBE": -0.63}, "agreement": "The slab's 3 methods with dispersion agree on the sign, and span 0.34 eV, or 22% of r²SCAN+rVV10's value. RPBE, without dispersion, has the same sign as r²SCAN+rVV10."}, {"quantity": "reaction energy before anything leaves, with further reactions", "definition": "The energy of the path's end less that of the reactants apart. It isn't that of the equation as written, since other bonds have changed too (in the path's end, Al92–F110 parted).", "eV": {"r²SCAN+rVV10": -3.18, "HSE06-D3(BJ)": -2.87, "rev-vdW-DF2": -2.55, "RPBE": -1.6}, "agreement": "The slab's 3 methods with dispersion agree on the sign, and span 0.63 eV, or 20% of r²SCAN+rVV10's value. RPBE, without dispersion, has the same sign as r²SCAN+rVV10.", "zero_point_term_to_add_eV": {"r²SCAN+rVV10": 0.26}}, {"quantity": "desorption energy of what leaves, with further reactions", "definition": "The energy of the products apart less that of the path's end. It includes the surface's relaxation afterwards, and no barrier to it was searched for. In r²SCAN+rVV10 its surface after the step lies 0.98 eV above the lowest product found, so a better way to the gas may need up to that much less. It isn't that of the equation as written, since other bonds have changed too (in the surface after the step, Al92–F110 parted; in the path's end, Al92–F110 parted).", "eV": {"r²SCAN+rVV10": 2.6, "HSE06-D3(BJ)": 2.52, "rev-vdW-DF2": 2.46, "RPBE": 1.94}, "agreement": "The slab's 3 methods with dispersion agree on the sign, and span 0.14 eV, or 5% of r²SCAN+rVV10's value. RPBE, without dispersion, has the same sign as r²SCAN+rVV10.", "zero_point_term_to_add_eV": {"r²SCAN+rVV10": -0.12}}], "states": {"about": "All of these are r²SCAN+rVV10's, unless a key names another method. An atom's number is its place in the cell, and a bonded neighbour is any atom within about 1.3 times the sum of the covalent radii, which at a saddle can be a mere contact. Energies count from the surface before the step, with any arriving gas far away. An imaginary wavenumber is from DFT's curvature along a direction that the optimiser's model gave, so its size is roughly a lower limit. Stiff vibrations are the harmonic ones above 1300 cm⁻¹, of the atoms around the reacting bonds alone. A slab's gap and edges are those of the whole thin slab at its k-points, surface states and underside included, so they aren't the material's own. Where a molecule has no bound empty level, its LUMO is a state of its box. The dipole is the whole cell's, and is positive where its positive end is on top. Bader's charges are from VASP's smooth valence density, in basins that critic2 found, and in tests lay up to 0.23 e from those of our DFT code (about 6% of Si's, and 10% of H's). ", "in_order": [{"state": "the surface before the step", "is": "a minimum", "lengths_Å": {"Al92–N83": 1.93}, "bonded_neighbours_Å": {"N83": "Al95 1.91, Al92 1.93, Al71 1.94, Al87 1.95", "Al92": "F110 1.67, N80 1.91, N79 1.93, N83 1.93"}, "bader_charges_e": {"N83": -2.37, "Al92": 2.43}, "gap_eV": {"r²SCAN+rVV10": 3.47, "HSE06-D3(BJ)": 3.95}, "band_edges_from_the_vacuum_eV": {"r²SCAN+rVV10": {"highest_filled": -8.38, "lowest_empty": -4.91}, "HSE06-D3(BJ)": {"highest_filled": -9.03, "lowest_empty": -5.08}}, "dipole_e_Å": -2.26}, {"state": "the first arriving gas", "is": "a molecule of HF", "lengths_Å": {"F115–H116": 0.92}, "stiff_vibrations_per_cm": [4055], "bonded_neighbours_Å": {"F115": "H116 0.92", "H116": "F115 0.92"}, "bader_charges_e": {"F115": -0.77, "H116": 0.77}, "homo_lumo_gap_eV": {"r²SCAN+rVV10": 9.72, "HSE06-D3(BJ)": 10.73}}, {"state": "the second arriving gas", "is": "a molecule of H₂O", "lengths_Å": {"O117–H118": 0.96}, "stiff_vibrations_per_cm": [1629, 3778, 3882], "bonded_neighbours_Å": {"O117": "H118 0.96, H119 0.96", "H118": "O117 0.96"}, "bader_charges_e": {"O117": -1.25, "H118": 0.62}, "homo_lumo_gap_eV": {"r²SCAN+rVV10": 7.19, "HSE06-D3(BJ)": 7.95}}, {"state": "the adsorbed complex", "is": "a minimum off the path, the lowest that was found with the gas whole, which may lie at another site", "energy_eV": -3.99, "lengths_Å": {"O117–H116": 2.87, "F115–H116": 1.12, "O117–H118": 0.99, "F115–Al87": 1.78, "O117–Al92": 1.86}, "stiff_vibrations_per_cm": [1321, 1482, 1575, 3341, 3384], "bonded_neighbours_Å": {"Al87": "F115 1.78, N74 1.86, N75 1.88, N83 1.90", "Al92": "O117 1.86, N80 1.86, N79 1.88, N83 1.88", "F115": "H116 1.12, Al87 1.78", "H116": "F115 1.12, F113 1.19", "O117": "H118 0.99, H119 0.99, Al92 1.86", "H118": "O117 0.99"}, "bader_charges_e": {"Al87": 2.43, "Al92": 2.42, "F115": -0.81, "H116": 0.76, "O117": -1.42, "H118": 0.72, "sum over the atoms from the gas": -0.05}, "gap_eV": {"r²SCAN+rVV10": 3.45, "HSE06-D3(BJ)": 3.94}, "dipole_e_Å": -2.44, "other_bonds_since_the_reactants": "Al87–F115, Al91–F110, Al92–O117 and F113–H116 formed, and Al87–F106, Al87–F107, Al91–F112, Al92–F110 and Al94–F113 parted"}, {"state": "the path's start", "is": "a minimum", "energy_eV": -2.94, "lengths_Å": {"Al92–F115": 1.94, "O117–H116": 1.62, "N83–H118": 3.3, "F115–H116": 0.99, "O117–H118": 1.0, "Al92–N83": 1.9}, "other_bonds_since_the_reactants": "Al89–F110, Al90–F112, Al91–F108 and Al95–O117 formed, and Al87–F106, Al89–F109, Al90–F107, Al92–F110 and Al95–F113 parted"}, {"state": "the saddle", "is": "a saddle", "energy_eV": -1.34, "lengths_Å": {"Al92–F115": 1.91, "O117–H116": 1.6, "N83–H118": 1.5, "F115–H116": 0.98, "O117–H118": 1.08, "Al92–N83": 1.9}, "angles_deg": {"H116–F115–Al92": 115, "N83–Al92–F115": 97, "F115–H116–O117": 147, "H118–O117–H116": 82, "O117–H118–N83": 150, "Al92–N83–H118": 97}, "imaginary_wavenumber_per_cm": 355, "stiff_vibrations_per_cm": [1491, 2107, 2930, 3269], "bonded_neighbours_Å": {"N83": "Al92 1.90, Al87 1.97, Al71 1.99, Al95 2.31", "Al92": "N80 1.84, N79 1.86, N83 1.90, F115 1.91", "F115": "H116 0.98, Al92 1.91", "H116": "F115 0.98", "O117": "H119 1.00, H118 1.08, Al95 1.94", "H118": "O117 1.08"}, "bader_charges_e": {"N83": -2.29, "Al92": 2.42, "F115": -0.82, "H116": 0.78, "O117": -1.4, "H118": 0.58}, "gap_eV": {"r²SCAN+rVV10": 3.39, "HSE06-D3(BJ)": 3.87}, "dipole_e_Å": -2.18, "other_bonds_since_the_reactants": "Al88–F107, Al89–F110, Al90–F112, Al91–F108 and Al95–O117 formed, and N83–Al95, Al87–F106, Al89–F108, Al89–F109, Al90–F107, Al91–F112 and Al92–F110 parted"}, {"state": "the path's end", "is": "a minimum", "energy_eV": -3.18, "lengths_Å": {"Al92–F115": 1.71, "O117–H116": 1.0, "N83–H118": 1.02, "F115–H116": 1.55, "O117–H118": 2.43, "Al92–N83": 1.91}, "stiff_vibrations_per_cm": [1598, 3026, 3235, 3442], "bonded_neighbours_Å": {"N83": "H118 1.02, Al92 1.91, Al87 1.92, Al71 1.93", "Al92": "F115 1.71, N80 1.88, N79 1.88, N83 1.91", "F115": "Al92 1.71", "H116": "O117 1.00", "O117": "H119 0.99, H116 1.00, Al95 1.81", "H118": "N83 1.02"}, "bader_charges_e": {"N83": -2.02, "Al92": 2.44, "F115": -0.85, "H116": 0.72, "O117": -1.44, "H118": 0.39}, "gap_eV": {"r²SCAN+rVV10": 3.44, "HSE06-D3(BJ)": 3.92}, "dipole_e_Å": -2.36, "other_bonds_since_the_reactants": "Al88–F107, Al89–F110, Al90–F112, Al91–F108, Al95–F109 and Al95–O117 formed, and N83–Al95, Al87–F106, Al89–F108, Al89–F109, Al90–F107, Al91–F112 and Al92–F110 parted"}, {"state": "the surface after the step", "is": "a minimum", "lengths_Å": {"Al92–F115": 1.66, "N83–H118": 1.02, "Al92–N83": 1.9}, "stiff_vibrations_per_cm": [3405], "bonded_neighbours_Å": {"N83": "H118 1.02, Al92 1.90, Al87 1.90, Al71 1.94", "Al92": "F115 1.66, N79 1.89, N80 1.89, N83 1.90", "F115": "Al92 1.66", "H118": "N83 1.02"}, "bader_charges_e": {"N83": -2.02, "Al92": 2.44, "F115": -0.86, "H118": 0.4}, "gap_eV": {"r²SCAN+rVV10": 3.33, "HSE06-D3(BJ)": 3.8}, "band_edges_from_the_vacuum_eV": {"r²SCAN+rVV10": {"highest_filled": -8.67, "lowest_empty": -5.34}, "HSE06-D3(BJ)": {"highest_filled": -9.32, "lowest_empty": -5.52}}, "dipole_e_Å": -2.5, "other_bonds_since_the_reactants": "N84–Al95, Al88–F107, Al89–F110, Al90–F112, Al91–F108, Al94–F111 and Al95–F109 formed, and N83–Al95, N84–Al94, Al87–F106, Al89–F108, Al89–F109, Al90–F107, Al91–F112 and Al92–F110 parted"}, {"state": "the leaving gas", "is": "a molecule of H₂O", "lengths_Å": {"O117–H116": 0.96}, "stiff_vibrations_per_cm": [1629, 3778, 3882], "bonded_neighbours_Å": {"H116": "O117 0.96", "O117": "H119 0.96, H116 0.96"}, "bader_charges_e": {"H116": 0.61, "O117": -1.23}, "homo_lumo_gap_eV": {"r²SCAN+rVV10": 7.19, "HSE06-D3(BJ)": 7.95}}]}, "structures": {"about": "Positions in Å of the reacting groups and the atoms that hold them, with the vacuum along +z. The minima and saddles are r²SCAN+rVV10's. The slab is periodic in its plane, so two bonded atoms may be printed a cell apart.", "the path's start": "Al71 -4.46 7.80 12.59; N79 -7.12 6.15 14.52; N80 -7.17 9.26 14.51; N83 -4.41 7.86 14.55; Al87 -3.46 9.53 15.02; Al92 -6.24 7.73 15.01; Al95 -3.58 6.21 14.92; F115 -5.83 7.36 16.87; H116 -4.96 6.94 17.05; O117 -3.55 6.16 16.84; H118 -2.71 6.64 17.10; H119 -3.44 5.16 17.06", "the saddle": "Al71 -4.44 7.78 12.64; N79 -7.16 6.21 14.47; N80 -7.18 9.28 14.45; N83 -4.41 7.90 14.63; Al87 -3.49 9.61 14.96; Al92 -6.27 7.76 14.98; Al95 -3.48 5.87 15.24; F115 -6.15 7.53 16.87; H116 -5.26 7.30 17.20; O117 -3.74 6.95 16.83; H118 -3.94 7.63 16.03; H119 -2.86 7.18 17.23", "the path's end": "Al71 -4.47 7.81 12.55; N79 -7.14 6.20 14.49; N80 -7.15 9.27 14.47; N83 -4.47 8.03 14.47; Al87 -3.50 9.61 14.97; Al92 -6.25 7.75 15.09; Al95 -3.09 5.32 15.77; F115 -5.89 7.48 16.75; H116 -4.46 6.97 17.09; O117 -3.56 6.53 17.03; H118 -3.87 7.25 14.73; H119 -2.80 7.14 17.23"}, "notes_on_the_results": {"doubts": ["The slab is undoped, so the field of the crystal's spontaneous polarisation isn't screened by carriers. Its lowest empty level lies at its back, which narrows its gap and can take an adsorbate's electron. In the pattern that was calculated for this cell, two F in three lean into uneven bridges.", "The path's start lies 1.04 eV above the adsorbed complex. No path up to it was converged, so a higher saddle may lie there.", "By the saddle, Al90–F112 formed too. The equation doesn't show that, and the energies include it.", "By the path's end, Al92–F110 parted too. The equation doesn't show that, and the energies include it.", "By the surface after the step, N84–Al94 parted too. The equation doesn't show that, and the energies include it.", "Another proposed path, which might be lower, came to nothing in DFT. What stays took another site.", "By the path's start F109, F110 and F113 have already moved by over 1 Å, with Al89–F110 and Al90–F112 formed, and Al87–F106, Al89–F109, Al92–F110 and Al95–F113 parted. No saddle was located for that, and one may lie higher."]}, "run_times": ["search for the step's paths with the learned potential PET-MAD and D3(BJ) (119 atoms): 3,576 s on 16 vCPUs (AMD EPYC).", "starts for a second search with the learned potential PET-MAD and D3(BJ) (119 atoms): 404 s on 8 vCPUs (AMD EPYC).", "searches for saddles and their ends with a learned potential, and not DFT (119 atoms): 195 s on one shared H100.", "r²SCAN+rVV10 relaxation in VASP, with the learned potential PET-MAD choosing the steps, 13 runs (114 to 119 atoms): 189 to 1,679 s each on 32 vCPUs (AMD EPYC, Intel Xeon).", "r²SCAN+rVV10 single point in VASP, after a rough start in RPBE, 16 runs (114 to 119 atoms): 167 to 744 s each on 32 vCPUs (AMD EPYC, Intel Xeon).", "r²SCAN+rVV10 relaxation of a molecule in VASP, with the learned potential PET-MAD choosing the steps, 3 runs (2 to 3 atoms): 72 to 112 s each on 8 vCPUs (AMD EPYC).", "r²SCAN+rVV10 single point of a molecule in VASP, after a rough start in RPBE, 3 runs (2 to 3 atoms): 89 to 94 s each on 8 vCPUs (AMD EPYC).", "r²SCAN+rVV10 search for saddles and their ends in VASP, with the learned potential PET-MAD choosing the steps (119 atoms): 9,415 s on 32 vCPUs (AMD EPYC).", "search for the lowest product with the learned potential PET-MAD and D3(BJ), 2 runs (116 to 119 atoms): 332 to 450 s each on 16 vCPUs (Intel Xeon).", "first guesses at the step's saddles with the learned potential PET-MAD and D3(BJ) (116 atoms): 264 s on 16 vCPUs (Intel Xeon).", "relaxations with a learned potential, and not DFT (116 atoms): 41 s on one shared H100.", "checks of the proposed structures with the learned potential PET-MAD and D3(BJ) (116 atoms): 31 s on 8 vCPUs (AMD EPYC).", "rev-vdW-DF2 single point in VASP, after a rough start in RPBE, 6 runs (114 to 119 atoms): 129 to 217 s each on 16 vCPUs (AMD EPYC, Intel Xeon).", "RPBE single point in VASP, after a rough start in RPBE, 6 runs (114 to 119 atoms): 107 to 242 s each on 16 vCPUs (AMD EPYC, Intel Xeon).", "HSE06-D3(BJ) single point in VASP, after a rough start in RPBE, 6 runs (114 to 119 atoms): 228 to 377 s each on 32 vCPUs (AMD EPYC, Intel Xeon).", "rev-vdW-DF2 single point of a molecule in VASP, after a rough start in RPBE, 3 runs (2 to 3 atoms): 33 to 38 s each on 8 vCPUs (AMD EPYC, Intel Xeon).", "RPBE single point of a molecule in VASP, after a rough start in RPBE, 3 runs (2 to 3 atoms): 19 to 20 s each on 8 vCPUs (AMD EPYC, Intel Xeon).", "HSE06-D3(BJ) single point of a molecule in VASP, after a rough start in RPBE, 3 runs (2 to 3 atoms): 25 to 30 s each on 8 vCPUs (AMD EPYC, Intel Xeon).", "r²SCAN+rVV10 force constants by finite differences in VASP, 5 runs (114 to 119 atoms): 2,376 to 4,821 s each on 32 vCPUs (AMD EPYC).", "r²SCAN+rVV10 force constants by finite differences in VASP, 3 runs (2 to 3 atoms): 263 to 425 s each on 8 vCPUs (AMD EPYC, Intel Xeon)."]}